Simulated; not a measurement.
{"material": "amorphous SiO₂/largely crystalline HfO₂ with an oxide layer of 75% V and 25% Sn", "family": "dipole layers between amorphous silica and largely crystalline hafnia", "design": {"dopant": "Sn", "codopant": "V", "share": 75}, "added_cations_1e14_per_cm2": {"Sn": 1.81, "V": 5.44}, "method": "Learned potentials made this structure. NEP89 quenched the two films, and PET-MAD relaxed them, and then, with every mass set to 25 u, melted the middle of the stack at 5000 K, held it at 3200 K for 4.5 ps, cooled it to 1400 K in 9 ps and then to 100 K, and relaxed it. r²SCAN at 500 eV (PAW, Γ point, dipole correction) then relaxed it for up to 12 steps, towards 0.12 eV/Å. Atoms tagged 0 stayed where the potentials put them, and those tagged 2 moved as one body. The undoped stacks' and crystalline oxides' values were calculated beforehand in the DFT code, with the same PAW files. A threshold shift is the vacuum step of a blank, which is the same stack with a layer of HfO₂, less this stack's.", "check_against_measurements": "This method missed its check: for six elements, differences between mean shifts were 0.32 V off, where 0.25 was allowed and predicting no change gives 0.44. That supports a large change's direction, and not its size. The other quantities are unchecked. No measured shift was compared for Sn. No measured shift was compared for V.", "limits": "There is no silicon channel, gate metal or fixed charge, and the layer was put at the interface by hand. The potentials have no explicit long-range electrostatics. PET-MAD's energies favour large dipoles more than r²SCAN's do, so it probably exaggerates differences between layers. The slab's free faces can set its gap. The melt's height is fixed by an assumed volume for each oxide, which the added thickness mostly repeats.", "note": "This is one small glass. Its step scatters from glass to glass by 0.6 to 1.2 V, depending on the layer, so only the mean of many is a prediction. A state's shares are as the DFT code divides it among the atoms, and another division would give other shares.", "zero_of_the_shifts": "The blank only adds HfO₂ to HfO₂, which should shift nothing, yet its vacuum step lies 0.26 ± 0.05 V from that of the stack with no layer, for an unknown cause. So the zero of these shifts is unsure by about that much, and those from the blank were mostly more negative than the measured ones. This layer's mean shift is negative from the blank and positive from the stack with no layer, so the calculation doesn't show which way it moves a threshold.", "threshold_shift_of_all_cells_V": {"mean": -0.144, "standard_error": 0.078, "cells": 119, "mean_from_the_stack_with_no_layer": 0.134}, "r2SCAN": {"vacuum_step_hafnia_less_silica_eV": -0.89, "slab_gap_eV": 1.398, "highest_filled_state_shares": {"O": 0.95, "Si": 0.0, "Hf": 0.03, "Sn": 0.0, "V": 0.01}, "lowest_empty_state_shares": {"O": 0.29, "Si": 0.02, "Hf": 0.0, "Sn": 0.0, "V": 0.7}, "threshold_shift_V": -0.2, "largest_force_left_eV_per_angstrom": 0.054, "dopants": {"Sn": {"effective_coordination_number": 5.19, "oxygen_bond_angstrom": 2.032, "share_of_its_oxygens_on_Si": 0.45, "share_of_its_oxygens_on_Hf": 0.45}, "V": {"effective_coordination_number": 3.84, "oxygen_bond_angstrom": 1.715, "share_of_its_oxygens_on_Si": 0.33, "share_of_its_oxygens_on_Hf": 0.5}}, "Si_O_Si_bridges": 37, "oxygens_on_one_Si": 21, "O_O_bonds": 0}, "structure_from_the_learned_potentials": {"cell_angstrom": [10.5, 10.5, 30.0], "elements": "O O O Si O O Si Si O O O O O O Si O O Si Si O O O Si O O Si Si Si Si O O O Si Si O O O O O O O O O Si O Si O O O O O O Si Si Si O Si O Si O Si O O Si O Si Si O O O O O O O Hf Hf O O O Hf O O O Hf O Hf Hf O O O O Hf O Hf O O Hf O Hf O Hf O O Hf O Hf O O O O O O Hf O O O O Hf Hf Hf O O O O O Hf O Hf O O O Hf Hf Hf O O Hf O Hf O O O O O O O O O Sn O V O Sn O O V V V O O O O O O O V O O V O O", "tags": "010101000100110001111001111100000010100001110011001100111000000011110011212111122111122221111111211112222122122221112211222111121211211221221121111111111111111111111111111", "positions_angstrom": [[1.491, 1.993, 8.824], [3.038, 8.204, 10.367], [9.067, 2.102, 5.319], [9.37, 0.249, 17.868], [9.126, 8.83, 7.476], [5.22, 5.373, 13.943], [10.117, 4.784, 8.2], [3.852, 3.66, 6.488], [1.049, 8.034, 7.543], [4.53, 10.318, 11.037], [8.272, 7.332, 5.476], [5.706, 0.946, 8.046], [7.43, 2.22, 9.665], [2.711, 3.62, 10.69], [5.2, 6.271, 7.102], [8.322, 10.027, 5.281], [3.523, 3.583, 8.048], [0.918, 0.789, 9.749], [0.497, 3.369, 15.573], [2.817, 6.03, 18.742], [6.46, 9.283, 12.378], [2.605, 4.09, 5.575], [10.39, 8.672, 8.479], [9.012, 9.244, 11.509], [8.955, 6.933, 16.625], [7.474, 2.705, 11.21], [5.959, 9.524, 10.883], [9.664, 4.974, 11.312], [1.323, 4.971, 5.95], [8.034, 4.657, 5.672], [4.728, 7.453, 6.096], [4.507, 6.543, 8.55], [7.152, 0.854, 8.797], [3.943, 8.838, 6.392], [2.036, 0.179, 10.704], [4.949, 4.838, 6.398], [10.219, 4.772, 9.782], [9.481, 3.463, 7.496], [6.614, 1.457, 5.6], [8.233, 0.871, 7.578], [0.058, 4.29, 5.21], [7.092, 10.227, 9.928], [7.484, 0.409, 14.677], [3.09, 9.593, 11.237], [1.112, 4.947, 7.578], [1.286, 8.006, 5.93], [0.291, 10.203, 8.779], [0.335, 4.962, 12.394], [4.82, 10.1, 5.965], [6.773, 6.34, 7.363], [8.597, 3.802, 11.504], [10.301, 7.832, 9.826], [9.26, 3.594, 5.879], [5.319, 1.043, 6.455], [2.568, 3.16, 9.257], [4.216, 4.337, 16.105], [4.154, 7.969, 9.207], [9.29, 6.03, 7.561], [9.034, 8.709, 5.852], [0.013, 8.662, 5.202], [8.076, 6.075, 6.479], [2.578, 8.879, 5.542], [1.52, 6.485, 5.453], [8.101, 0.973, 5.955], [5.575, 8.266, 9.934], [4.046, 5.63, 15.117], [9.768, 7.782, 11.356], [10.211, 1.208, 10.787], [3.565, 8.89, 7.971], [4.25, 2.17, 6.059], [10.419, 0.033, 13.308], [8.782, 8.108, 19.242], [6.93, 5.383, 24.091], [5.273, 5.343, 18.639], [4.218, 5.62, 24.191], [4.606, 9.229, 20.543], [0.07, 4.99, 15.221], [3.79, 3.129, 18.673], [9.898, 3.462, 19.809], [4.335, 1.717, 24.231], [8.242, 0.268, 24.233], [2.688, 9.2, 12.748], [7.728, 3.913, 21.08], [9.847, 9.103, 20.686], [6.463, 7.864, 17.779], [7.0, 7.31, 23.405], [1.436, 3.576, 22.622], [5.297, 7.333, 24.624], [0.016, 3.5, 24.21], [4.711, 0.102, 14.468], [2.474, 6.675, 21.13], [1.552, 3.509, 18.934], [5.633, 2.042, 16.275], [2.119, 10.426, 18.56], [8.297, 1.35, 21.814], [6.988, 3.272, 14.143], [9.593, 9.09, 24.026], [0.039, 7.194, 20.978], [4.089, 5.309, 20.396], [1.923, 2.746, 15.255], [8.354, 2.202, 19.919], [8.059, 8.068, 24.798], [8.345, 6.193, 22.26], [9.208, 5.12, 23.785], [5.726, 1.967, 22.798], [4.845, 1.937, 19.97], [2.749, 2.127, 23.149], [4.929, 5.407, 22.376], [1.249, 8.301, 18.884], [2.364, 5.033, 23.628], [3.013, 0.009, 24.39], [8.518, 9.024, 22.316], [6.42, 3.889, 22.643], [2.713, 5.704, 14.224], [3.353, 9.382, 22.1], [3.488, 0.473, 20.104], [10.292, 6.78, 24.271], [4.208, 8.947, 23.86], [9.179, 5.041, 17.219], [7.755, 2.105, 15.676], [4.666, 3.667, 24.706], [5.526, 0.028, 24.351], [8.053, 3.307, 23.689], [8.387, 9.652, 17.124], [8.2, 5.532, 18.826], [9.194, 5.353, 20.5], [4.988, 3.551, 21.038], [9.42, 1.812, 23.568], [1.145, 8.055, 14.88], [0.241, 0.362, 24.178], [4.913, 7.235, 20.218], [3.668, 1.568, 15.469], [6.862, 0.127, 22.725], [5.557, 3.709, 17.453], [1.008, 10.091, 20.791], [2.912, 7.36, 24.086], [1.722, 0.231, 22.657], [6.006, 0.212, 20.707], [1.328, 6.838, 22.879], [5.833, 8.781, 22.458], [0.42, 1.859, 22.157], [0.046, 5.041, 22.205], [0.87, 8.806, 22.994], [6.521, 2.459, 18.99], [2.264, 4.075, 20.778], [6.046, 3.32, 11.638], [6.352, 8.509, 15.009], [0.357, 3.691, 17.217], [4.573, 7.173, 18.011], [8.674, 1.692, 17.585], [8.114, 8.033, 17.678], [7.967, 1.391, 12.14], [0.894, 6.216, 13.845], [9.095, 0.222, 19.515], [2.082, 0.053, 14.86], [1.387, 9.439, 13.924], [9.36, 0.354, 12.041], [5.606, 3.749, 13.34], [3.198, 0.774, 17.181], [0.377, 7.76, 12.526], [0.364, 10.393, 17.499], [3.82, 8.942, 18.632], [1.362, 1.694, 19.141], [9.659, 2.554, 15.151], [8.888, 6.43, 11.414], [6.207, 9.819, 14.136], [4.378, 2.76, 13.771], [7.523, 4.039, 16.692], [1.448, 6.833, 19.592], [4.2, 6.926, 16.082], [0.308, 5.621, 18.993]]}, "structure_after_r2SCAN": {"cell_angstrom": [10.5, 10.5, 30.0], "elements": "O O O Si O O Si Si O O O O O O Si O O Si Si O O O Si O O Si Si Si Si O O O Si Si O O O O O O O O O Si O Si O O O O O O Si Si Si O Si O Si O Si O O Si O Si Si O O O O O O O Hf Hf O O O Hf O O O Hf O Hf Hf O O O O Hf O Hf O O Hf O Hf O Hf O O Hf O Hf O O O O O O Hf O O O O Hf Hf Hf O O O O O Hf O Hf O O O Hf Hf Hf O O Hf O Hf O O O O O O O O O Sn O V O Sn O O V V V O O O O O O O V O O V O O", "tags": "010101000100110001111001111100000010100001110011001100111000000011110011212111122111122221111111211112222122122221112211222111121211211221221121111111111111111111111111111", "positions_angstrom": [[1.491, 1.993, 8.824], [3.041, 8.191, 10.365], [9.067, 2.102, 5.319], [9.247, 0.094, 17.781], [9.126, 8.83, 7.476], [5.128, 5.286, 13.876], [10.117, 4.784, 8.2], [3.852, 3.66, 6.488], [1.049, 8.034, 7.543], [4.526, 10.281, 11.085], [8.272, 7.332, 5.476], [5.706, 0.946, 8.046], [7.44, 2.223, 9.642], [2.63, 3.714, 10.66], [5.2, 6.271, 7.102], [8.322, 10.027, 5.281], [3.523, 3.583, 8.048], [0.924, 0.786, 9.749], [0.411, 3.257, 15.512], [2.682, 5.88, 18.666], [6.476, 9.214, 12.364], [2.605, 4.09, 5.575], [10.39, 8.672, 8.479], [9.015, 9.255, 11.442], [8.79, 6.776, 16.524], [7.428, 2.693, 11.192], [5.956, 9.503, 10.886], [9.591, 4.978, 11.289], [1.323, 4.971, 5.95], [8.034, 4.657, 5.672], [4.728, 7.453, 6.096], [4.507, 6.543, 8.55], [7.152, 0.854, 8.797], [3.943, 8.838, 6.392], [2.063, 0.174, 10.666], [4.949, 4.838, 6.398], [10.182, 4.753, 9.778], [9.481, 3.463, 7.496], [6.614, 1.457, 5.6], [8.233, 0.871, 7.578], [0.058, 4.29, 5.21], [7.075, 10.238, 9.938], [7.431, 0.306, 14.626], [3.075, 9.572, 11.242], [1.112, 4.947, 7.578], [1.286, 8.006, 5.93], [0.275, 10.208, 8.784], [0.244, 4.941, 12.382], [4.82, 10.1, 5.965], [6.773, 6.34, 7.363], [8.497, 3.836, 11.487], [10.328, 7.822, 9.821], [9.26, 3.594, 5.879], [5.319, 1.043, 6.455], [2.538, 3.192, 9.246], [4.144, 4.239, 16.037], [4.15, 7.965, 9.204], [9.29, 6.03, 7.561], [9.034, 8.709, 5.852], [0.013, 8.662, 5.202], [8.076, 6.075, 6.479], [2.578, 8.879, 5.542], [1.52, 6.485, 5.453], [8.101, 0.973, 5.955], [5.578, 8.273, 9.905], [3.966, 5.534, 15.061], [9.745, 7.77, 11.332], [10.235, 1.206, 10.811], [3.565, 8.89, 7.971], [4.25, 2.17, 6.059], [10.351, -0.02, 13.315], [8.679, 8.001, 19.118], [6.776, 5.217, 24.008], [5.157, 5.215, 18.585], [4.064, 5.454, 24.107], [4.466, 9.081, 20.489], [0.023, 4.9, 15.205], [3.654, 3.012, 18.579], [9.717, 3.31, 19.684], [4.181, 1.551, 24.147], [8.088, 0.102, 24.149], [2.58, 9.174, 12.721], [7.574, 3.745, 20.992], [9.694, 8.948, 20.611], [6.312, 7.759, 17.756], [6.846, 7.144, 23.321], [1.282, 3.41, 22.538], [5.142, 7.167, 24.54], [-0.138, 3.334, 24.127], [4.648, -0.045, 14.463], [2.313, 6.504, 21.049], [1.468, 3.346, 18.834], [5.547, 1.937, 16.211], [1.987, 10.264, 18.51], [8.155, 1.178, 21.731], [6.88, 3.192, 14.088], [9.438, 8.925, 23.942], [-0.116, 7.032, 20.873], [3.938, 5.152, 20.329], [1.842, 2.622, 15.222], [8.208, 2.031, 19.836], [7.904, 7.902, 24.714], [8.191, 6.027, 22.176], [9.054, 4.954, 23.701], [5.571, 1.801, 22.714], [4.689, 1.778, 19.864], [2.595, 1.961, 23.065], [4.774, 5.241, 22.292], [1.121, 8.124, 18.784], [2.21, 4.867, 23.544], [2.859, -0.157, 24.306], [8.363, 8.858, 22.232], [6.266, 3.723, 22.559], [2.646, 5.631, 14.147], [3.193, 9.205, 22.025], [3.335, 0.324, 20.072], [10.137, 6.614, 24.187], [4.053, 8.781, 23.777], [9.097, 4.929, 17.204], [7.674, 2.022, 15.614], [4.511, 3.502, 24.622], [5.372, -0.138, 24.267], [7.899, 3.141, 23.606], [8.275, 9.501, 17.022], [8.065, 5.469, 18.76], [9.034, 5.174, 20.432], [4.836, 3.378, 20.947], [9.265, 1.646, 23.484], [1.061, 7.964, 14.888], [0.086, 0.196, 24.094], [4.748, 7.089, 20.157], [3.605, 1.442, 15.453], [6.708, -0.039, 22.641], [5.477, 3.608, 17.4], [0.867, 9.912, 20.688], [2.757, 7.194, 24.003], [1.568, 0.065, 22.574], [5.865, 0.065, 20.618], [1.174, 6.672, 22.795], [5.679, 8.615, 22.374], [0.263, 1.695, 22.066], [-0.11, 4.874, 22.116], [0.716, 8.641, 22.91], [6.379, 2.308, 18.909], [2.109, 3.922, 20.694], [5.962, 3.226, 11.588], [6.346, 8.384, 14.986], [0.246, 3.527, 17.15], [4.435, 7.038, 17.97], [8.555, 1.536, 17.492], [7.966, 7.889, 17.581], [7.951, 1.391, 12.124], [0.82, 6.145, 13.847], [8.97, 0.067, 19.423], [1.996, -0.058, 14.877], [1.301, 9.351, 13.926], [9.34, 0.347, 12.026], [5.493, 3.656, 13.285], [3.122, 0.65, 17.161], [0.304, 7.717, 12.537], [0.25, 10.255, 17.426], [3.675, 8.802, 18.572], [1.252, 1.546, 19.082], [9.561, 2.48, 15.049], [8.828, 6.442, 11.351], [6.166, 9.703, 14.127], [4.285, 2.646, 13.719], [7.436, 3.901, 16.674], [1.287, 6.665, 19.512], [4.106, 6.828, 16.032], [0.162, 5.453, 18.882]]}, "run_times": ["melt and quench of 2 cells with the learned potential PET-MAD, 64 runs (171 atoms): 2,137 to 6,844 s each on 4 vCPUs (AMD EPYC, Intel Xeon).", "r²SCAN relaxation, 128 runs (171 atoms): 112 to 1,856 s each on 16 vCPUs (AMD EPYC, Intel Xeon).", "HSE06 single point, 4 runs (171 atoms): 634 to 1,281 s each on 16 vCPUs (AMD EPYC, Intel Xeon)."]}